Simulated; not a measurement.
{"formula": "Na2S2O6·2H2O", "space_group": "Pnma", "property": "lattice thermal conductivity", "of": {"temperature_K": 300}, "method": {"name": "the phonons' Boltzmann equation with three-phonon, four-phonon and isotope scattering, and wave-like tunnelling between branches, on forces from r²SCAN", "program": "The DFT code, phono3py 4.13 and FourPhonon 1.3, with our own scripts for the force constants", "known_error": "In our tests near 300 K, some in PBEsol, crystals that were too anharmonic for this method or had imaginary modes came out at 0.3 to 4 times the measured value."}, "notes": ["The crystal is taken as perfectly ordered, and any mixing of its elements on one kind of site, as in a solid solution, would usually lower the conductivity, and greatly if their masses differ widely.", "An element's sites are numbered in the order in which the structure lists them.", "Wavevectors q are in the reciprocal axes of the conventional cell.", "The remaining notes are on the crystal's structure and ground state.", "The gap in r²SCAN is typically 20 to 30% too narrow, by our tests."], "caution": "Some of these results are doubtful; see the notes after them.", "structure": {"cell": {"a": 6.433, "b": 10.688, "c": 10.516}, "sites": [["Na", "8d", 0.0664, 0.0608, 0.1528], ["H", "8d", 0.184, 0.5671, 0.3914], ["H", "8d", 0.2139, 0.1232, 0.7713], ["S", "4c", 0.2499, 0.25, 0.5437], ["S", "4c", 0.4935, 0.25, 0.0907], ["O", "4c", 0.0867, 0.25, 0.2825], ["O", "4c", 0.1421, 0.25, 0.6666], ["O", "8d", 0.1188, 0.635, 0.561], ["O", "8d", 0.1343, 0.6353, 0.0194], ["O", "8d", 0.2516, 0.0443, 0.8113]], "relaxed_in": "r²SCAN", "starting_structure": "a calculated one from the Materials Project"}, "values": {"conductivity_W_per_m_K": null}, "ground_state": {"method": "r²SCAN", "program": "dft", "energy_above_hull_meV_per_atom": 29, "magnetic_order": "none"}, "notes_on_the_results": {"notes": ["The conductivity isn't settled, since the calculation gives its phonons a mean width of 15.2% of their frequencies, counting none as over 100%, which is too wide for the method, whose limit is 8%. That width may be the method's error, since the crystal has stiff bonds, with phonons up to 3699 cm⁻¹, and where such bonds swing, as in a molecular ion, this method can overstate four-phonon scattering. Without four-phonon scattering, whose calculated rates are unsure once they are so high, the mean width would be 3.5%. The fitted force constants give no imaginary phonon.", "The solution itself came to 1.26 W/(m K), as a mean over directions. That and the figures below may be far off, and count as no values. In our tests, crystals that were too anharmonic mostly came out at 0.4 to 0.9 times their measured conductivities, but CuI at 4 times. The force constants were fitted to the forces in 36 randomly displaced supercells, with Born charges found by perturbation theory with r²SCAN.", "By direction, the solution came to 1.13 W/(m K) along a, 1.25 along b and 1.41 along c.", "The heat capacity is 2.26 MJ/(m³ K). In displacements as large as classical thermal motion's, the cubic forces are 17% of the harmonic ones. The strongest bonds set that figure, which says little of a loosely held atom. Over all the modes, most of which carry little heat, the phonons' widths are on average 15.2% of their frequencies, and would be 3.5% without four-phonon scattering. Four-phonon collisions make 29% of the scattering of those that carry the heat.", "Half of the heat is carried by phonons below 39 cm⁻¹, and nine tenths below 96, in a spectrum that reaches 3699 and whose widest gap runs from 1664 to 3553. Half is carried by free paths of over 7.4 nm, in modes that hold 0.48% of the heat capacity. Half is carried by phonons that are faster than 2.4 km/s, and half by those that live longer than 3.1 ps. These medians follow whichever modes still carry the heat, so more scattering can raise them.", "By frequency, 51% of the heat is carried below 40 cm⁻¹, and from there, in steps of 20 cm⁻¹, the shares are 31, 6, 3, 1, 2, 1 and 1%, with 4% above 180. By branch, counted from the lowest at each wavevector, the first 6 carry 31, 23, 20, 9, 1 and 1%, and the other 186 together 14%.", "These are the 8 modes with the largest shares of the heat on this mesh of 63 wavevectors, each with its number of equivalent wavevectors, its frequency, speed and lifetime, and their joint share: branch 3 at q = (1/7, 0, 0), ×2, 32 cm⁻¹, 4.1 km/s, 11 ps, 9.1%; branch 1 at q = (1/7, 0, 0), ×2, 20 cm⁻¹, 2.6 km/s, 18 ps, 6.5%; branch 4 at q = (1/7, 0, 1/3), ×4, 57 cm⁻¹, 3.4 km/s, 3.5 ps, 5.4%; branch 3 at q = (0, 0, 1/3), ×2, 48 cm⁻¹, 4.2 km/s, 3.2 ps, 4.9%; branch 1 at q = (1/7, 0, 1/3), ×4, 33 cm⁻¹, 2.5 km/s, 5.4 ps, 4.4%; branch 1 at q = (0, 0, 1/3), ×2, 29 cm⁻¹, 2.6 km/s, 6.5 ps, 3.9%; branch 2 at q = (1/7, 0, 0), ×2, 20 cm⁻¹, 2.6 km/s, 12 ps, 3.9%; branch 2 at q = (1/7, 1/3, 1/3), ×8, 42 cm⁻¹, 2.3 km/s, 2.6 ps, 3.2%. The modes nearest Γ also stand for the longer waves that the mesh misses, so their shares, and those of the lowest frequencies, depend on the mesh. The four-phonon rates are sampled at random, so the lifetime and share of a mode that is scattered mostly that way can be far off.", "It would be 23% higher without four-phonon scattering, the same with one isotope of each element, and the same by relaxation times. Tunnelling between modes gives 64% of it, or 0.81 W/(m K), which is left out of the shares of the heat above. Our own correction for the longest sound waves, which phono3py's mesh samples poorly, gives 8% of the conductivity. In grains of 100 nm, whose walls scatter every phonon, it is 1.21 W/(m K), or 96% as much. That includes 0.81 W/(m K) of tunnelling, which was calculated again with the walls' scattering added to the modes' widths. Of the heat in those grains, tunnelling aside, half is carried below 42 cm⁻¹ and nine tenths below 114, and the lowest three branches carry 72%. With tunnelling, the conductivity within such a grain is 1.02 W/(m K) along a, 1.23 along b and 1.36 along c. Tunnelling isn't calculated again for the mean values without four-phonon scattering and with one isotope of each element, but is held at 0.81 W/(m K).", "By the fitted force constants, the lowest optical mode at Γ is 64 cm⁻¹, with 58% of its kinetic energy on O (18% on O1 and 16% on O4) and 32% on S (17% on S2 and 15% on S1); and the lowest mode of the waves that double the cell, at q = (0, 1/2, 0), is 39 cm⁻¹, moving the atoms mostly along a, with 55% of its kinetic energy on O (15% on O4 and 15% on O3), 25% on S (13% on S2 and 12% on S1) and 18% on Na. Under 40 cm⁻¹ the fit can be off by tens of cm⁻¹, and can hide a weak instability. A mode can be low because its atoms are heavy, so these shares needn't show which atom is held most loosely.", "At 300 K its phonons are strongly damped. Heat then also shifts their frequencies, which is left out, and can change the value by a third or more. The widths and the four-phonon share may be too high, and the conductivity too low, since the crystal has stiff bonds, with phonons up to 3699 cm⁻¹, and where such bonds swing, as in a molecular ion, this method can overstate four-phonon scattering. Hydrogen's zero-point motion is large, and its effect on the force constants is left out. In our test, r²SCAN gave LiH 1.5 times its measured conductivity, and NaH 3 times a pressed pellet's.", "A separate calculation of its harmonic spectrum, by frozen waves, found no imaginary mode at its own wavevectors.", "The remaining notes are on the crystal's structure and ground state.", "Learned potentials relaxed some other structures of this formula and put them higher, and DFT didn't calculate them, so one may still be lower."]}, "run_times": {"this_property": ["Drawing of randomly displaced supercells: 6 s on 4 vCPUs (AMD EPYC).", "r²SCAN single point, 40 runs: from 11 s to 43 s (both of those: 192 atoms, 2 k-points) on 16 vCPUs, summing to 18 min.", "r²SCAN DFPT permittivity and Born charges with their ground state (64 atoms, 16 k-points, further k-points of its own for the field's response): 34 s on 16 vCPUs (Intel Xeon).", "phono3py and FourPhonon, phonon Boltzmann transport with three-phonon scattering and randomly sampled four-phonon processes, after a fit of force constants to given forces (64 atoms, 63 three-phonon q-points): 14 min on 16 vCPUs (AMD EPYC).", "Together these used 8.6 vCPU-hours."]}}